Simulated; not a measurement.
{"formula": "TiNi2Ir", "space_group": "P4/mmm", "property": "Mössbauer parameters", "of": {"nucleus": "193Ir"}, "method": {"name": "r²SCAN", "program": "dft", "known_error": "These runs use the DFT code's usual PAW data, as the ground state did."}, "notes": ["The hyperfine field rests on the calculated magnetic order, leaves out its orbital and dipolar parts, which can be as large, and isn't given as a value. It has hardly been tested at this nucleus, and may be several times off.", "Spin–orbit coupling is left out, which can move the gradients at and beside Ir. In our tests it moved some heavy elements' by next to nothing, and Bi's in Bi₂Se₃ by over half.", "The gradients are those of the magnetic state, whose order, uneven filling of the orbitals or slight distortion can give a site a gradient or an asymmetry that the structure's symmetry forbids."], "caution": "The crystal's structure or ground state is in some doubt; see the notes after the results.", "structure": {"cell": {"a": 3.64, "c": 3.766}, "sites": [["Ti", "1a", 0, 0, 0], ["Ni", "2e", 0, 0.5, 0.5], ["Ir", "1c", 0.5, 0.5, 0]], "relaxed_in": "r²SCAN", "starting_structure": "a calculated one from the Alexandria database"}, "values": {"sites": {"Ir": {"isomer_shift_mm_per_s": 1.35, "quadrupole_splitting_mm_per_s": -2.33, "Vzz_1e21_V_per_m2": -15.1, "asymmetry": 0, "Vzz_axis": "along c", "contact_hyperfine_field_T": null}}}, "ground_state": {"method": "r²SCAN", "program": "dft", "energy_above_hull_meV_per_atom": 0, "magnetic_order": "ferromagnetic"}, "notes_on_the_results": {"notes": ["The parameters are for atoms at rest. Velocities are for the γ ray of 73 keV. The splitting has the sign of eQVzz, for the ground level's tabulated quadrupole moment Q of +751 mb (Stone, IAEA, INDC(NDS)-0833, 2021).", "At Ir the calculation gives a contact hyperfine field of −15.4 T, counted as positive along the crystal's net spin moment.", "By Löwdin's projections in the DFT code, Ir's d orbitals hold 8.09 electrons, and dxy + dx²−y² − (dxz + dyz)/2 − dz² is +0.01, with z along the axis of Vzz. These counts move charge from anions to cations, so they compare only between sites with like neighbours, and to about 0.03 electron. A positive imbalance makes Vzz more positive, but uneven p orbitals, which aren't counted, often outweigh it.", "The isomer shift is against Ir metal, from the density at the nucleus by a straight line that is fitted to the measured shifts of 7 sites. So few sites make the known error itself unsure, and five of them are complex ions, which we calculated in salts of our own choice.", "The remaining notes are on the crystal's structure and ground state.", "DFT often gives a metal weak moments that the real one lacks, so this one's may not be real."]}, "run_times": {"this_property": ["r²SCAN single point with electric field gradients (4 atoms, 20,102 k-points, spin-polarised): 99 s on 16 vCPUs (Intel Xeon).", "r²SCAN single point with electric field gradients on a coarser k-mesh as a check (4 atoms, 7,680 k-points, spin-polarised): 2.5 min on 4 vCPUs (Intel Xeon).", "r²SCAN single point (4 atoms, 4,056 k-points, spin-polarised): 84 s on 4 vCPUs (AMD EPYC).", "Together these used 42 vCPU-minutes."]}}